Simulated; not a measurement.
{"formula": "La2Zn3In", "space_group": "Fmmm", "property": "magnetic ground state among collinear orders", "method": {"name": "r²SCAN", "program": "dft", "known_error": "On metals with no moment on V to Ni or in an f shell in our tests, it told rightly whether a magnet has a net moment or is an antiferromagnet in 4 of 7, gave moments to 7 of 18 that have no magnetic order, and made weak magnets' moments several times too large. Its competing phases and elements may have used any of our builds. Put on one zero, their energies agreed within 0.13 meV per atom in nine of ten, but about one magnetic run in fifty ended in another state."}, "notes": ["The moments are spins alone, and a site's is that within a sphere whose radius is about 0.4 of its atom's shortest bond.", "A label such as La1 counts that element's sites, in the structure's order.", "The polarisation is averaged over about 0.1 eV."], "caution": "Some of these results are doubtful; see the notes after them.", "structure": {"cell": {"a": 7.827, "b": 9.349, "c": 16.172}, "sites": [["La", "8f", 0.25, 0.25, 0.25], ["La", "8g", 0.2386, 0, 0], ["Zn", "8i", 0, 0, 0.1634], ["Zn", "16m", 0, 0.2462, 0.0807], ["In", "8i", 0, 0, 0.3355]], "relaxed_in": "r²SCAN", "starting_structure": "a calculated one from the Alexandria database"}, "values": {"magnetic_order": "ferromagnetic", "kind_of_order_is_decided_in_this_method": false, "net_moment_μB_per_formula_unit": 0.57, "magnetisation_T": 0.045, "site_moments_μB": {"La1": 0.09, "La2": 0.1}, "spin_polarisation_at_fermi_level_percent": 15, "list_of_orders": [{"order": "parallel spins", "energy_meV_per_magnetic_atom": 0}, {"order": "no moments", "energy_meV_per_magnetic_atom": 4.5}]}, "ground_state": {"method": "r²SCAN", "program": "dft", "energy_above_hull_meV_per_atom": 42}, "notes_on_the_results": {"notes": ["By their coarse meshes of k-points, the list's energies can be several meV off.", "The magnetic order is undecided, since the lowest states are too close to rank with confidence. One of them has no moments, and the values are for another. DFT often gives a metal weak moments that the real one lacks, so this one's may not be real.", "This is the lowest state found from seven collinear starts. The list's distances and energies, per La, are from rougher runs with fewer k-points, on the structure relaxed from parallel spins. With the two compared states relaxed and with the full k-points, the best other state lies 3.2 meV per La higher."]}}